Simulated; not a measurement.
{"property": "capture of carriers at a defect's level", "host": "β-Ga₂O₃", "formula": "Ga2O3", "space_group": "C2/m", "defect": "Zr on a site of Ga next to a vacancy of Ga", "symbol": "Zr_Ga–v_Ga", "level": "(+2/+1)", "lies_on": "site 1 of Ga's 2 kinds (4 O at a mean 1.84 Å in the crystal) and site 1 of Ga's 2 kinds (4 O at a mean 1.84 Å in the crystal)", "series": ["Capture at the levels of Zr_Ga–v_Ga in β-Ga₂O₃", "Capture at the (+2/+1) level of Zr_Ga in β-Ga₂O₃, alone and with a neighbouring defect", "Capture at the (+2/+1) level of v_Ga in β-Ga₂O₃, alone and with a neighbouring defect"], "method": "Every value is calculated by DFT, and not measured, in our plane-wave PAW DFT code. Each is under its method's name: the screened hybrid HSE06; DD-r²SCAN, which is r²SCAN with a share of 1/ε∞ = 0.265 of unscreened exact exchange; the middle-range hybrid HISS; or plain r²SCAN, whose gap is too narrow. The cell has 170 sites, on r²SCAN's lattice, with one mean-value k-point and smooth cutoffs centred on 510 eV (HSE06 and HISS) and 540 eV (DD-r²SCAN and r²SCAN). Each charge's start came from a search of many sites, shapes and spins in r²SCAN and HSE06, on an earlier build, or from further HSE06 relaxations that bettered it. HSE06 relaxed those starts. To find two states that a downhill path joins, one charge's structure is then given the other charge and relaxed. Each method relaxed both states at those spins, and followed each along the line through the minima, with closed shells kept unpolarised. Lower electronic states were searched for at both minima's structures, and not at the other points. The points take a looser SCF tolerance than the default, which moved a test's energy by under 0.2 meV. Where the carrier leaves its orbital on the defect, the difference of the two curves is extended as a straight line. Levels have Kumagai and Oba's correction (Phys. Rev. B 89, 195205), and count from that method's own band edges. The ions beyond the cell are added, as a second vibration that a point charge displaces, to the relaxation energies, Huang–Rhys factors, light, barriers and cross-sections. Cross-sections follow Alkauskas, Yan and Van de Walle (Phys. Rev. B 90, 075202), on each method's anharmonic curves. All take HSE06's electron–phonon coupling with the bands within 26 meV of the edge, uncorrected for the cell's charge, and a point charge's Sommerfeld factor at HSE06's harmonic mean mass. That analysis is by our own code. There is no spin–orbit coupling, dispersion term, vibrational entropy or narrowing of the gap by vibrations.", "lab_check": {"result": "This kind missed most of the marks that were set before it was compared with measurements. Only its levels passed. The figures are HSE06's, mostly for Si, Ge and GaN, and no gate oxide or silicon nitride was checked.", "levels": "Passed in HSE06 and DD-r²SCAN, and missed in the other two. 55 of 57 were found, and missed by 0.13 eV on average (10% of the gap), and by up to 0.67. DD-r²SCAN's missed by 0.13, HISS's by 0.18 and r²SCAN's by 0.28. Differences within a host missed by 0.14 eV, which is 90% of their mean size, though those over 0.2 eV had the right sign in 93% of pairs. The only three in oxides (Ga₂O₃ and ZnO) were all about 0.4 eV too shallow (34 to 71% of their depth). HSE06's gaps of GaN and AlN are 8% too narrow, and the other hybrids' 5 to 16% too wide. Oxides' gaps may be further off.", "relaxation_energies": "Missed. 20 were too large by 0.17 eV on average (53% of the measured mean), as an offset and not a factor, and the other hybrids' were larger still. In GaN about 0.07 eV of that comes from how the measured ones are defined. Changes within a host were good to 28%, and those over 0.1 eV had the right sign in 96% of pairs. Ten phonon energies were 37% too low, largely as they leave out the ions beyond the cell.", "light": "Missed. All 16 energies were too low, by 0.45 eV on average (17%; DD-r²SCAN's missed by 12% and HISS's by 11%) and by up to 1.3 in ZnO, though changes over 0.2 eV within a host all had the right sign. Ten widths in GaN were within 11% on average, but their order was unreliable.", "cross_sections": "Missed badly. 30 of 44 got a value. The 16 that release under three times their relaxation energy were off by a median factor of 10, and by up to 10⁵. The other 14 were off by a median factor of about 6,000, and by up to 10¹⁰ or more, nearly all too low, as were all 7 at attractive centres.", "barriers": "Missed. The cross-sections' own had a value for only 11, which missed by 0.02 eV on average, or as much as their size. Of the 16 classical barriers on the curves, 8 were under 0.1 eV, and the rest were 0.12 to 2.3 eV. So a high barrier or a small cross-section here doesn't show that the real capture is slow."}, "known_error": "A random sample, of 69 levels of 25 defects, was repeated in HSE06 in a cell about twice as large, at one k-point. In gaps over 2 eV the levels moved by 0.3% of the gap on average, the relaxation energies by 1.5% of their mean and the barriers by 5% of theirs. In narrower gaps those were 1.3%, 7% and 27%, the last mostly in a few cases. Cross-sections typically moved under twofold, but at worst by over 10⁵ (in Ge). By the later, fuller set of those repeats, about one in nine distances between the minima, and one in seven Huang–Rhys factors, moved by 10% or more. Searching 26 crossings in all coordinates changed their barriers by about 20% of their mean, and lowered 5 by over 0.1 eV. In a small cell, VASP's HSE06 repeated 172 sums of the two relaxation energies to 0.3% of their mean in the wider gaps, and to 0.5% in the narrower. In one more it ended in another electronic state, and was 55% higher. A barrier that rests on an extended curve is rough. Searching 61 defects again, with three times the random moves, found a lower state at 7 of their 183 stable charges (4%).", "definitions": "Q is the mass-weighted distance along the straight line from the higher charge's minimum (x = 0) to the lower's (x = 1). A charge's relaxation energy is its energy at the other's structure above its own minimum. Its phonon energy is from the cell's curvature along Q about that minimum, and its Huang–Rhys factor counts the phonons in its relaxation. A barrier on the curves is the least classical energy at which the two states meet, with the carrier at its band's edge. Tunnelling or a crossing off the line can make a real activation energy far lower, and a repulsive centre's field adds to it. Marcus's is (released − λ)²/4λ, for the mean relaxation energy λ, where the two are within twofold. A capture is inverted if it releases more than the final charge's relaxation energy. Light's energies are vertical ones, between the level and that band's edge. They're given where they lie in the gap and both charges keep the carrier on the defect, and don't show that it glows. A width is at half height, for a Gaussian. It takes one vibration along the line for all those in the cell, and so is narrower than they would give wherever soft and stiff ones both take part. A cross-section is for direct capture by many phonons alone, into one final structure, and is the coefficient over √(3kT/m), with the density-of-states mass. It leaves out capture through excited or hydrogen-like states, other vibrations, Auger capture and light, so a real one can be far larger. The carrier is taken to be in its band, though many oxides trap holes by themselves. A host's atom between the sites, with an empty site beside it, has sometimes just swung aside by about 1 Å, with its bonds whole. A small v is a vacancy.", "notes_with_values_in_HSE06_unless_they_name_another_method": ["In this host HSE06 traps a hole with no defect, about 0.24 eV from its band's edge. So a defect binds one only by as much as its level is deeper than that.", "Some of these results are doubtful; see the notes after them."], "band_gap_eV": {"HSE06": 4.21, "DD-r²SCAN": 5.54, "HISS": 5.39, "r²SCAN": 3.02}, "level_above_valence_band_eV": {"HSE06": 1.22, "DD-r²SCAN": 1.96, "HISS": 1.8, "r²SCAN": 0.33}, "distance_between_the_minima_u½Å": {"HSE06": 6.9, "DD-r²SCAN": 6.99, "HISS": 6.86, "r²SCAN": 6.73}, "longest_move_of_an_atom_Å": {"HSE06": 0.68, "DD-r²SCAN": 0.69, "HISS": 0.67, "r²SCAN": 0.64}, "part_of_each_relaxation_energy_from_ions_beyond_the_cell_eV": 0.3, "states": [{"charge": 2, "net_spin_μB": 2, "structure_in_HSE06": "One O lies 0.96 Å from a 4-fold site of Ga, with 1 O at 1.19 Å. One Zr lies 0.33 Å from a 4-fold site of Ga, with 5 O at 1.84 to 2.79 Å. A 3-fold site of O is empty, 1.14 Å from the O and 4.45 Å from the Zr. Those two atoms are 3.70 Å apart. Of the host's other atoms, these have drawn together: Ga–O from 3.30 to 2.17 Å. Of the host's other atoms, these have drawn apart: Ga–O from 1.94 to 2.53 Å and O–Ga from 1.94 to 2.95 Å.", "relaxation_is_a_rough_one_from_an_extended_curve_in": "r²SCAN", "relaxation_energy_eV": {"HSE06": 1.45, "DD-r²SCAN": 1.63, "HISS": 1.73, "r²SCAN": 1.17}, "phonon_energy_meV": {"HSE06": 20, "DD-r²SCAN": 21, "HISS": 20, "r²SCAN": 17}, "Huang_Rhys_factor": {"HSE06": 61.0, "DD-r²SCAN": 68.0, "HISS": 75.0, "r²SCAN": 56.0}}, {"charge": 1, "net_spin_μB": 1, "structure_in_HSE06": "One Zr lies 0.44 Å from a 4-fold site of Ga, with 5 O at 1.83 to 2.71 Å. A 4-fold site of Ga is empty, 2.67 Å from the Zr. Of the host's other atoms, these have drawn together: O–O from 2.95 to 1.30 Å. Of the host's other atoms, these have drawn apart: O–Ga from 1.94 to 2.96 Å and O–Ga from 1.94 to 2.97 Å.", "relaxation_energy_eV": {"HSE06": 2.54, "DD-r²SCAN": 2.67, "HISS": 2.73, "r²SCAN": 2.18}, "phonon_energy_meV": {"HSE06": 30, "DD-r²SCAN": 31, "HISS": 31, "r²SCAN": 28}, "Huang_Rhys_factor": {"HSE06": 80.0, "DD-r²SCAN": 80.0, "HISS": 82.0, "r²SCAN": 71.0}}], "electron_capture": {"reaction": "Zr_Ga–v_Ga(+2) + e⁻ → Zr_Ga–v_Ga(+1)", "centre": "attractive", "energy_released_eV": {"HSE06": 2.99, "DD-r²SCAN": 3.58, "HISS": 3.59, "r²SCAN": 2.69}, "barrier_rests_on_an_extended_curve_in": "HSE06, DD-r²SCAN and r²SCAN", "barrier_on_the_curves_eV": {"HSE06": 0.04, "r²SCAN": 0.05}, "Marcus's_barrier_eV": {"HSE06": 0.12, "DD-r²SCAN": 0.24, "HISS": 0.21, "r²SCAN": 0.15}, "emitted_light_eV": {"HSE06": 0.45, "DD-r²SCAN": 0.91, "HISS": 0.86, "r²SCAN": 0.51}, "its_width_at_0_K_eV": {"DD-r²SCAN": 0.51, "HISS": 0.53}, "absorbed_light_that_frees_the_carrier_eV": {"DD-r²SCAN": 5.21, "HISS": 5.32}, "doubts_on_the_cross_section": "In HSE06, DD-r²SCAN, HISS and r²SCAN the curves cross close to the minimum at which the coupling was taken, where a coupling that is linear in the move vanishes, so the cross-section may be off tenfold or more, mostly by being too small. An attractive centre often captures much faster through its hydrogen-like states.", "direct_multiphonon_cross_section_at_300_K_cm²": {"HSE06": 6e-17, "DD-r²SCAN": 4.4e-18, "HISS": 8e-18, "r²SCAN": 6.8e-17}, "its_range_among_the_hybrids_in_decades": 1.1, "in_HSE06": {"coupling_eV_per_u½Å": 0.0052, "coupling_taken_at": "Zr_Ga–v_Ga(+2)", "Sommerfeld_factor_at_300_K": 15.0, "coefficient_at_300_K_cm³_per_s": 1.4e-09, "cross_section_cm²": {"150 K": 6.2e-17, "450 K": 5.5e-17}, "its_activation_energy_near_300_K_eV": 0.0}}, "hole_capture": {"reaction": "Zr_Ga–v_Ga(+1) + h⁺ → Zr_Ga–v_Ga(+2)", "centre": "repulsive", "energy_released_eV": {"HSE06": 1.22, "DD-r²SCAN": 1.96, "HISS": 1.8, "r²SCAN": 0.33}, "barrier_rests_on_an_extended_curve_in": "HSE06, DD-r²SCAN, HISS and r²SCAN", "barrier_on_the_curves_eV": {"HSE06": 0.04, "DD-r²SCAN": 0.0, "HISS": 0.01}, "Marcus's_barrier_eV": {"HSE06": 0.08, "DD-r²SCAN": 0.0, "HISS": 0.02, "r²SCAN": 0.27}, "emitted_light_eV": {"DD-r²SCAN": 0.33, "HISS": 0.07}, "absorbed_light_that_frees_the_carrier_eV": {"HSE06": 3.75, "DD-r²SCAN": 4.63, "HISS": 4.53, "r²SCAN": 2.51}, "doubts_on_the_cross_section": "The coupling along the line is very weak, as it is where symmetry forbids it, so other vibrations, or a band just past the edge, may carry the capture. A point charge overstates the repulsion of so heavy or weakly screened a carrier.", "direct_multiphonon_cross_section_at_300_K_cm²": {"HSE06": 8.2e-21, "DD-r²SCAN": 2.6e-20, "HISS": 1.8e-20, "r²SCAN": 6.4e-24}, "its_range_among_the_hybrids_in_decades": 0.5, "in_HSE06": {"coupling_eV_per_u½Å": 0.003, "coupling_taken_at": "Zr_Ga–v_Ga(+2)", "Sommerfeld_factor_at_300_K": 1.4e-05, "coefficient_at_300_K_cm³_per_s": 5e-14, "cross_section_cm²": {"150 K": 2.1e-22, "450 K": 4.6e-20}, "its_activation_energy_near_300_K_eV": 0.12}}, "agreement_between_methods": {"the_level_lies": {"in the gap's lower half": "HSE06, DD-r²SCAN, HISS and r²SCAN"}, "the_lower_barrier_on_the_curves_is": {"neither, within 0.05 eV or both too high": "HSE06", "the hole's": "DD-r²SCAN and HISS", "the electron's": "r²SCAN"}, "the_electron's_capture_is": {"inverted": "HSE06, DD-r²SCAN, HISS and r²SCAN"}, "the_hole's_capture_is": {"not inverted": "HSE06 and r²SCAN", "inverted": "DD-r²SCAN and HISS"}, "range_of_λ_among_the_hybrids_as_percent_of_its_mean": 11}, "atoms_in_HSE06": {"orbital_that_takes_the_carrier": "By Löwdin's projections at x = 0.5 and one k-point, which can make like atoms differ, it has 43% on O1 (mostly p) and 39% on O2 (mostly p), and 1% on the half of the atoms that is furthest from the defect.", "bonds_and_near_distances_that_change_most_Å_from_+2_to_+1": ["Ga2–O9 2.171 → 3.085", "Ga2–O1 2.733 → 1.977", "Ga3–O2 2.531 → 2.129", "O9–Ga5 2.071 → 1.935", "Ga4–O9 2.094 → 1.968", "O2–O1 1.187 → 1.295"], "columns": "atom | place at x = 0, in Å from the defect's middle | move to x = 1, in Å | moments at x = 0 and 1, in μB | Bader charges likewise", "nearest_atoms": ["Zr1 | -0.51 2.65 -0.04 | -0.03 -0.11 -0.01 | 0.01 0.00 | 2.64 2.65", "O1 | -0.15 -1.02 -0.24 | 0.15 -0.21 0.00 | 1.00 0.44 | 0.04 -0.37", "O2 | -0.66 -0.41 -1.12 | 0.19 -0.20 -0.15 | 0.87 0.49 | -0.10 -0.36", "O3 | 0.78 1.40 0.33 | 0.04 -0.02 0.01 | 0.01 0.00 | -1.24 -1.23", "O4 | -0.77 2.90 -2.00 | 0.01 -0.01 0.00 | 0.00 0.00 | -1.35 -1.35", "O5 | -1.77 2.96 1.48 | 0.00 -0.01 -0.01 | 0.00 0.00 | -1.36 -1.36", "O6 | 0.58 4.34 0.24 | -0.02 -0.07 -0.01 | 0.00 0.00 | -1.33 -1.33", "Ga1 | 2.82 -1.63 0.63 | -0.01 0.02 0.01 | 0.00 0.01 | 2.01 2.01", "O7 | -1.77 -0.04 1.49 | 0.00 0.01 -0.02 | 0.02 0.01 | -1.31 -1.32", "Ga2 | -1.00 -3.62 -0.23 | 0.46 0.49 0.10 | 0.01 0.01 | 1.97 1.97", "Ga3 | -0.39 -1.80 -3.22 | -0.04 0.02 0.16 | 0.02 0.01 | 2.04 2.04", "O8 | -3.81 1.47 2.04 | -0.01 0.00 -0.01 | 0.00 0.00 | -1.35 -1.35", "Ga4 | -3.64 -3.06 0.73 | 0.05 -0.06 -0.10 | 0.00 0.00 | 2.04 2.05", "O9 | -2.93 -4.55 -0.57 | -0.26 -0.08 0.00 | 0.00 0.00 | -1.34 -1.34", "Ga5 | -3.50 -6.16 0.60 | -0.04 0.00 -0.03 | 0.00 0.00 | 2.05 2.05"]}, "curves_in_HSE06": {"columns": "x | Q in u½Å | the cell's energy in eV above its own minimum, of Zr_Ga–v_Ga(+2) | of Zr_Ga–v_Ga(+1). Brackets mark a point that the curve leaves out, as one charge's electrons are changing their state there or before it, and a dash one that wasn't obtained.", "points": ["-0.67 | -4.64 | 2.696 | –", "-0.56 | -3.84 | 1.484 | –", "-0.42 | -2.88 | 0.660 | –", "-0.29 | -1.99 | 0.258 | (3.226)", "0.00 | 0.00 | 0.000 | 2.240", "0.17 | 1.15 | 0.049 | 1.724", "0.33 | 2.30 | 0.175 | 1.243", "0.50 | 3.45 | 0.364 | 0.795", "0.67 | 4.60 | 0.614 | 0.404", "0.83 | 5.75 | 0.900 | 0.116", "1.00 | 6.90 | (1.155) | 0.000", "1.19 | 8.22 | (1.493) | 0.207", "1.31 | 9.08 | (1.961) | 0.641", "1.44 | 9.96 | – | 1.450", "1.56 | 10.78 | – | 2.661"]}, "host_crystal": {"primitive_cell_Å": ["0.0000 3.0398 0.0000", "-1.3888 0.0000 5.6410", "6.1283 -1.5199 0.0022"], "supercell_matrix": [[-2, -2, -1], [-4, 1, 0], [1, -1, -2]], "nearest_image_Å": 12.6, "means_over_directions_in_r²SCAN": {"optical_permittivity": 3.78, "static_permittivity": 11.0, "mean_longitudinal_optical_phonon_meV": 80}, "masses_of_one_band_and_valley_in_HSE06": {"electron": {"density_of_states": 0.27, "harmonic_mean": 0.27}, "hole": {"density_of_states": 3.7, "harmonic_mean": 3.6}}}, "notes_on_the_results": {"notes_with_values_in_HSE06_unless_they_name_another_method": ["The search for starts, in HSE06 or r²SCAN, met a state well under its own lowest Zr_Ga–v_Ga(+2), at this charge or another, in which the host had rearranged further or another defect had formed. That state wasn't taken as a start.", "Zr_Ga–v_Ga(+1) is never the lowest charge (a negative U), by at least 0.09 eV: +2 and 0 are equal at 1.13 eV from the valence band's edge.", "In r²SCAN the search's lowest Zr_Ga–v_Ga(+1) had a net spin of 3 μB, but that method's values here are at HSE06's spin.", "In the search for starts this pair at +2 lay above its separated parts at every Fermi level, so there it isn't bound, and would last only while they can't move.", "When the search's Zr_Ga–v_Ga(+2), which is 0.45 eV above the lowest, was given an electron, it relaxed to a state 0.54 eV above the lowest Zr_Ga–v_Ga(+1).", "In HSE06, DD-r²SCAN and HISS the carrier changes its orbital on the defect between the minima. The curves keep to one orbital, so barriers beyond that change are less sure.", "In HSE06, DD-r²SCAN, HISS and r²SCAN an atom moves by over 0.6 Å, so one straight vibration describes the change only roughly."]}, "run_times": ["HSE06 relaxation and search for lower electronic states in our DFT code, 4 runs (169 atoms): 26 to 51 s each on one H100.", "HSE06 in our DFT code: both charges' relaxations, the points of both curves, and the searches for lower electronic states (169 atoms): 267 s on one H100.", "HSE06 relaxation of the perfect supercell, and band edges in the primitive cell, in our DFT code (170 atoms): 19 s on one H200.", "HSE06 electron–phonon couplings with the band edges in our DFT code (169 atoms): 217 s on one H100.", "DD-r²SCAN in our DFT code: both charges' relaxations, the points of both curves, and the searches for lower electronic states (169 atoms): 433 s on one H100.", "DD-r²SCAN relaxation of the perfect supercell, and band edges in the primitive cell, in our DFT code (170 atoms): 17 s on one H200.", "HISS in our DFT code: both charges' relaxations, the points of both curves, and the searches for lower electronic states (169 atoms): 403 s on one H100.", "HISS relaxation of the perfect supercell, and band edges in the primitive cell, in our DFT code (170 atoms): 51 s on one H200.", "r²SCAN in our DFT code: both charges' relaxations, the points of both curves, and the searches for lower electronic states (169 atoms): 1,545 s on 32 vCPUs (AMD EPYC 9755).", "r²SCAN relaxation of the perfect supercell, and band edges in the primitive cell, in our DFT code (170 atoms): 20 s on 32 vCPUs (AMD EPYC)."]}